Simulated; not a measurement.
{"formula": "Hf3Ti4TaN8", "space_group": "R-3m", "property": "optical response and colour of a metal", "method": {"name": "r²SCAN", "program": "dft", "known_error": "In our tests on 21 metals, its reflectance near 633 nm missed the measured one by 4 percentage points in the median, but by 19 to 28 in copper, TiN and AuAl₂, and in an earlier test by 38 in VN."}, "notes": ["The spectrum is that of independent particles, without local fields or spin–orbit coupling. The free electrons' damping isn't calculated, but taken as 0.1 eV. The transitions between bands are smeared by 0.1 eV, and their lifetimes, which would smooth peaks and dips, are left out.", "A reflectance is a flat surface's at normal incidence, and the colour is that of its mirror reflection in daylight. They and ε are means over polarisations. The film is free-standing and has that mean ε, and the sunlight is AM1.5G. The sphere is far smaller than the wavelength, and a value for a range is a mean over photon energy.", "The lowest plasmon is taken as the first energy at which ε₁ rises through zero with an ε₂ under 2, or under 5 if that zero is sharp. The strongest peak of energy loss can lie far higher. Over 8 eV ε₁ often grazes zero, so the plasmon can be many eV wide, and another zero could have counted. Its energy hasn't been tested against measurement."], "structure": {"cell": {"a": 6.201, "c": 15.083}, "sites": [["Hf", "9d", 0.5, 0, 0.5], ["Ti", "3a", 0, 0, 0], ["Ti", "9e", 0.5, 0, 0], ["Ta", "3b", 0, 0, 0.5], ["N", "6c", 0, 0, 0.2529], ["N", "18h", 0.1653, 0.8347, 0.586]], "relaxed_in": "r²SCAN", "starting_structure": "a calculated one from the Alexandria database"}, "values": {"unscreened_plasma_energy_of_free_electrons_eV": 7.03, "polarisation_of_plasmon_and_onset": "none, as they are those of the mean ε", "lowest_plasmon_eV": 15.53, "interband_onset_eV": null, "reflectance_percent": {"450 nm": 56, "550 nm": 80, "633 nm": 87, "650 nm": 88}, "permittivity_at_633_nm": {"ε1": -13, "ε2": 3.6}, "interband_ε2": {"0.5 eV": 66, "0.75 eV": 16, "1 eV": 7.1, "1.25 eV": 5.1, "1.5 eV": 4.3, "2 eV": 2.9, "3 eV": 2.2, "5 eV": 4.4}, "plasmonic_quality_−ε1/ε2_at_633_nm": 3.6, "colour_CIELAB": {"L*": 92, "a*": -2, "b*": 20, "C*": 20}, "sunlight_absorbed_by_an_opaque_piece_percent": 18, "daylight_through_a_10_nm_film_percent": 59, "width_of_hyperbolic_range_eV": 0.0, "absorption_of_a_small_sphere_in_water_um2_per_um3": {"400 to 700 nm": 52, "700 to 1350 nm": 1.4}, "mean_interband_ε2_from_800_to_2500_nm": 14}, "ground_state": {"method": "r²SCAN", "program": "dft", "energy_above_hull_meV_per_atom": 72, "magnetic_order": "none"}, "notes_on_the_results": {"notes": ["The mean ε₁ first rises through zero at 3.20 eV, but with an ε₂ of 2.4 that is too damped to count as a plasmon. With such a loss a zero counts only if its width is under a fifth of its energy, and this one's width is 0.86 eV. The lowest zero that is sharp, or has little loss, is the plasmon at 15.53 eV.", "Up to 8 eV, the mean ε₂ of the transitions between bands has a local peak of 8.7 at 6.4 eV. It is already over 1 at 0.3 eV, the lowest energy that is looked at, so no onset is given. A clear window, in which it stays under 1 just above the plasmon, is looked for only where the plasmon lies under 5 eV.", "Between 0.5 and 5 eV, a small sphere of it in water absorbs with its most prominent peak at 2.72 eV, where its cross-section for each volume is 108 μm² per μm³ and ε is −4.1 + 2.5i for the polarisation that absorbs most. The sphere's plasmon needs ε₁ near −3.5 and a small ε₂.", "From 3.14 eV to 3.31 eV, ε₁ is negative for one polarisation and positive for another. But to count as hyperbolic it has to be larger in size than ε₂ in both, and no such range is 0.05 eV wide. Within that stretch it comes nearest at 3.23 eV, where ε is 0.51 + 2.5i across c and −0.48 + 2.1i along c."]}, "run_times": {"this_property": ["r²SCAN single point with independent-particle optics (16 atoms, 7×7×7 k-mesh, 189 bands, k·p interpolation between the k-points): 2.6 min on 4 vCPUs (Intel Xeon)."]}}